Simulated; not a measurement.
{"material": "amorphous Hf₅₅Nb₄₅ oxide", "family": "amorphous high-κ oxides", "design": {"base": "Hf", "second": "Nb", "second_percent": 45, "third": null, "third_percent": 0, "fourth": null, "fourth_percent": 0, "nitrogen": 0}, "nominal_atomic_percent": {"Hf": 17.05, "Nb": 13.95, "O": 68.99}, "method": "One cell of this glass, which learned potentials quenched from the melt and DFT then relaxed. One cell's values scatter about the glass's. Springs kept the hot anions from pairing. So fast a quench leaves more disorder than a real glass has, and the composition may really crystallise or unmix. VASP then calculated the cells in r²SCAN+rVV10 at one k-point, without spin. A cell counts as relaxed if no force is over 0.15 eV/Å. A learned potential proposes how the ions follow a strain or a field, and directions in which it slides are pinned. That can leave one cell's modulus a fifth too high. The moduli are Voigt's averages, an upper bound. Neighbours are counted within 1.32 times the cation's usual distance to its three nearest anions, and their means are over the cations. The mean bond length averages each kind of bond's median. The formation energy is from the elements' crystals and molecules, whose runs had their own cutoff and k-meshes, with no correction. The electrons' responses are plain r²SCAN's. The spectrum is of independent electrons on a finer mesh, with the empty bands raised by HSE06's shift. Tauc's line is fitted where α is 30,000 to 200,000 per cm, and no gap is given where it ends well below the cells' lowest transitions. The index is at 633 nm, from ε∞ in a finite field, with that spectrum's dispersion.", "check_against_measurements": {"summary": "Against measurements on dense films and bulk glasses of oxides and oxynitrides, this method's mean error, and its root-mean-square error in a change, were: density 1% low and 5% (45 cases); Young's modulus 18% low and 21% (29 cases); index 1% high and 3% (34 cases); dielectric constant κ 3% low and 37% (76 cases); Tauc gap 13% low and 23% (31 cases, and 1 with no value). Over amorphous materials of all sorts, they were 1% high and 2% for 50 bond lengths, and 1% high and 13% for 53 coordination numbers. No formation energy or thermal conductivity was compared.", "properties": {"density": {"bar": "met", "least_change_taken_as_resolved": "12%"}, "Young's modulus": {"bar": "missed, with an error in a change of 21% (23% among films), against a bar of 11% and 64% for predicting no change", "least_change_taken_as_resolved": "26%"}, "refractive index": {"bar": "missed, with an error in a change of 4.1% among films, against a bar of 3.5% and 19% for predicting no change", "least_change_taken_as_resolved": "7%"}, "dielectric constant κ": {"bar": "missed, with an error in a change of 37% (45% among films), against a bar of 15% and 90% for predicting no change", "least_change_taken_as_resolved": "57%"}, "Tauc gap": {"bar": "missed, with an error in a change of 23%, against a bar of 9% and 39% for predicting no change", "least_change_taken_as_resolved": "26%"}, "mean bond length": {"bar": "missed, with an error in a change of 2.7% among films, against a bar of 2% and 22% for predicting no change", "least_change_taken_as_resolved": "4%"}, "mean coordination number": {"bar": "missed, with an error in a change of 13% (15% among films), against a bar of 10% and 69% for predicting no change", "least_change_taken_as_resolved": "17%"}}}, "atoms_in_the_cell": {"Hf": 17, "Nb": 14, "O": 69}, "density_g_per_cm3": 6.811, "youngs_modulus_gpa": 98.099, "mean_coordination": 5.903, "mean_bond_length_angstrom": 2.044, "formation_energy_ev_per_atom": -3.282, "static_dielectric_constant": 21.396, "refractive_index": 2.121, "tauc_gap_ev": 4.307, "bulk_modulus_gpa": 86.0, "shear_modulus_gpa": 37.446, "electronic_dielectric_constant": 4.319, "hse06_gap_between_levels_at_gamma_ev": 4.15, "failures": [], "structure_from_the_learned_potential": {"cubic_cell_side_angstrom": 10.985, "positions_angstrom": {"Hf": [[3.922, 4.432, 3.556], [1.925, 6.758, 4.921], [0.509, 2.541, 1.182], [8.507, 8.117, 1.231], [2.163, 5.692, 10.613], [2.768, 4.331, 7.173], [7.245, 1.446, 8.685], [2.28, 7.892, 2.025], [8.723, 4.731, 10.339], [7.708, 6.673, 7.664], [5.33, 9.68, 8.92], [5.341, 7.04, 10.809], [8.561, 9.523, 8.769], [7.615, 10.663, 5.641], [10.293, 5.456, 2.085], [5.986, 10.896, 1.005], [3.526, 2.967, 10.779]], "Nb": [[7.027, 3.573, 2.221], [7.809, 3.344, 6.084], [10.668, 0.522, 7.935], [5.835, 4.241, 8.941], [3.549, 1.244, 2.562], [4.844, 2.326, 5.827], [1.24, 0.38, 4.86], [9.788, 7.571, 4.716], [4.555, 9.505, 4.312], [0.306, 3.954, 4.828], [2.181, 10.815, 10.449], [10.864, 6.443, 7.743], [9.271, 10.907, 2.585], [4.384, 7.473, 7.029]], "O": [[0.3, 3.661, 2.905], [4.078, 8.602, 2.79], [3.932, 0.876, 0.615], [3.5, 10.575, 9.236], [6.407, 0.206, 10.029], [9.239, 6.308, 0.507], [9.382, 10.387, 6.96], [2.715, 6.416, 6.859], [10.0, 9.298, 2.11], [6.954, 8.306, 8.749], [0.567, 4.885, 6.84], [10.764, 10.881, 3.954], [2.978, 10.839, 4.267], [7.79, 3.283, 9.212], [6.688, 1.772, 1.683], [4.977, 10.954, 2.824], [6.312, 9.287, 4.697], [9.202, 6.995, 2.964], [4.507, 4.937, 10.513], [5.719, 4.772, 2.869], [5.284, 9.157, 10.957], [5.581, 0.636, 5.509], [6.832, 5.865, 9.506], [0.976, 2.21, 5.094], [0.99, 6.6, 9.175], [4.581, 5.04, 7.873], [1.155, 8.169, 3.675], [2.039, 9.562, 0.81], [6.713, 7.26, 1.146], [10.95, 2.213, 7.749], [9.436, 7.869, 7.98], [0.944, 6.47, 1.19], [9.039, 0.595, 9.174], [4.456, 7.668, 8.943], [3.948, 3.06, 1.828], [5.202, 2.594, 9.693], [2.437, 4.12, 9.165], [6.739, 3.027, 4.66], [1.698, 1.287, 2.434], [9.515, 3.773, 5.417], [6.877, 10.576, 7.692], [8.997, 9.0, 10.557], [9.987, 1.23, 1.468], [8.854, 6.5, 5.869], [0.666, 10.58, 9.358], [10.256, 3.945, 0.38], [9.388, 5.464, 8.535], [6.065, 7.019, 6.507], [8.701, 4.183, 2.675], [4.551, 4.292, 5.472], [8.247, 0.635, 4.028], [1.733, 1.728, 10.681], [0.082, 5.813, 4.117], [3.408, 7.017, 0.488], [1.966, 4.058, 0.721], [2.163, 4.573, 5.024], [7.129, 4.237, 0.514], [4.56, 9.34, 7.019], [6.02, 2.66, 7.372], [1.048, 10.814, 6.579], [3.311, 2.373, 6.882], [3.567, 8.019, 5.197], [7.174, 4.758, 7.179], [8.175, 1.616, 6.711], [2.95, 6.173, 3.203], [3.816, 2.358, 4.099], [0.32, 7.542, 6.116], [7.612, 10.044, 1.781], [8.849, 9.092, 4.857]]}}, "structure_relaxed_by_dft": {"cubic_cell_side_angstrom": 10.986, "positions_angstrom": {"Hf": [[3.911, 4.429, 3.549], [1.928, 6.765, 4.92], [0.512, 2.544, 1.191], [8.514, 8.117, 1.245], [2.181, 5.685, 10.621], [2.765, 4.324, 7.171], [7.24, 1.448, 8.691], [2.279, 7.891, 2.022], [8.725, 4.73, 10.343], [7.713, 6.674, 7.667], [5.327, 9.687, 8.902], [5.352, 7.051, 10.809], [8.569, 9.519, 8.779], [7.621, 10.667, 5.646], [10.3, 5.456, 2.081], [5.978, 10.886, 0.993], [3.538, 2.961, 10.773]], "Nb": [[7.023, 3.573, 2.226], [7.802, 3.345, 6.084], [10.672, 0.529, 7.931], [5.836, 4.248, 8.933], [3.56, 1.234, 2.565], [4.83, 2.318, 5.83], [1.238, 0.389, 4.827], [9.786, 7.575, 4.709], [4.558, 9.501, 4.324], [0.298, 3.963, 4.835], [2.189, 10.817, 10.45], [10.876, 6.435, 7.751], [9.248, 10.921, 2.574], [4.382, 7.445, 7.035]], "O": [[0.318, 3.676, 2.897], [4.073, 8.604, 2.799], [3.936, 0.878, 0.611], [3.508, 10.6, 9.229], [6.408, 0.198, 10.023], [9.226, 6.303, 0.513], [9.379, 10.384, 6.958], [2.703, 6.404, 6.859], [9.991, 9.305, 2.136], [6.956, 8.308, 8.761], [0.568, 4.862, 6.847], [10.74, 10.917, 3.948], [2.988, 10.833, 4.26], [7.787, 3.288, 9.213], [6.698, 1.766, 1.669], [4.989, 10.957, 2.824], [6.319, 9.286, 4.701], [9.206, 6.992, 2.959], [4.511, 4.932, 10.503], [5.713, 4.772, 2.884], [5.283, 9.159, 10.951], [5.573, 0.633, 5.502], [6.846, 5.867, 9.514], [0.981, 2.224, 5.09], [1.001, 6.602, 9.185], [4.577, 5.056, 7.869], [1.158, 8.18, 3.682], [2.058, 9.568, 0.818], [6.709, 7.275, 1.156], [10.932, 2.228, 7.744], [9.44, 7.865, 7.982], [0.948, 6.464, 1.187], [9.035, 0.597, 9.166], [4.459, 7.667, 8.945], [3.971, 3.047, 1.83], [5.216, 2.588, 9.676], [2.449, 4.114, 9.169], [6.727, 3.031, 4.662], [1.701, 1.276, 2.451], [9.506, 3.782, 5.42], [6.871, 10.582, 7.689], [9.018, 8.991, 10.562], [9.99, 1.234, 1.454], [8.846, 6.509, 5.867], [0.669, 10.595, 9.357], [10.267, 3.948, 0.38], [9.392, 5.462, 8.532], [6.072, 7.011, 6.513], [8.7, 4.181, 2.681], [4.528, 4.283, 5.484], [8.228, 0.645, 4.028], [1.741, 1.728, 10.693], [0.071, 5.817, 4.116], [3.421, 7.014, 0.497], [1.993, 4.052, 0.735], [2.157, 4.584, 5.027], [7.126, 4.246, 0.52], [4.563, 9.324, 7.014], [6.025, 2.669, 7.361], [1.032, 10.843, 6.552], [3.307, 2.358, 6.899], [3.582, 8.001, 5.21], [7.17, 4.759, 7.194], [8.161, 1.616, 6.705], [2.938, 6.171, 3.2], [3.806, 2.359, 4.103], [0.315, 7.521, 6.123], [7.604, 10.04, 1.769], [8.854, 9.105, 4.849]]}}, "run_times": ["melt and quench on the learned potential PET-MAD-S 1.6, 6 runs (100 atoms): 3,947 to 4,728 s each on 4 vCPUs (Intel Xeon).", "r²SCAN+rVV10 relaxation in VASP, 6 runs (100 atoms): 287 to 508 s each on 16 vCPUs (AMD EPYC, Intel Xeon).", "r²SCAN response to a field in VASP, 4 runs (100 atoms): 1,247 to 2,788 s each on 16 vCPUs (AMD EPYC, Intel Xeon).", "r²SCAN+rVV10 force constants in VASP, 4 runs (100 atoms): 535 to 1,155 s each on 16 vCPUs (AMD EPYC, Intel Xeon).", "r²SCAN+rVV10 elastic constants in VASP, 6 runs (100 atoms): 1,023 to 1,636 s each on 16 vCPUs (AMD EPYC, Intel Xeon).", "HSE06 levels in VASP, 4 runs (100 atoms): 189 to 451 s each on 16 vCPUs (AMD EPYC, Intel Xeon).", "r²SCAN optical spectrum in VASP, 4 runs (100 atoms): 554 to 690 s each on 16 vCPUs (Intel Xeon).", "r²SCAN response to a field in VASP (again, by damped steps, as the Born charges had missed their sum rule) (100 atoms): 7,608 s on 16 vCPUs (AMD EPYC)."]}